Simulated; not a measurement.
{"material": "amorphous SiO₂/largely crystalline HfO₂ with an oxide layer of 75% Eu and 25% U", "family": "dipole layers between amorphous silica and largely crystalline hafnia", "design": {"dopant": "Eu", "codopant": "U", "share": 25}, "added_cations_1e14_per_cm2": {"Eu": 5.44, "U": 1.81}, "method": "Learned potentials made this structure. NEP89 quenched the two films, and PET-MAD relaxed them, and then, with every mass set to 25 u, melted the middle of the stack at 5000 K, held it at 3200 K for 4.5 ps, cooled it to 1400 K in 9 ps and then to 100 K, and relaxed it. r²SCAN in VASP at 420 eV (PAW, Γ point, dipole correction) then relaxed it for up to 12 steps, towards 0.12 eV/Å. Atoms tagged 0 stayed where the potentials put them, and those tagged 2 moved as one body. A threshold shift is the vacuum step of a blank, which is the same stack with a layer of HfO₂, less this stack's. The learned potential is poor for open 4f shells, so it melted Y in place of Eu, and only the DFT relaxation tells the two apart. There Eu is trivalent, with its 4f electrons held in the core, so their levels are left out of the gap. Our DFT code has no PAW file of Eu, Gd or Yb with 4f in the core, so VASP calculated these cells. The undoped ones are our DFT code's.", "check_against_measurements": "This method missed its check: for six elements, differences between mean shifts were 0.32 V off, where 0.25 was allowed and predicting no change gives 0.44. That supports a large change's direction, and not its size. The other quantities are unchecked. No measured shift was compared for Eu. No measured shift was compared for U.", "limits": "There is no silicon channel, gate metal or fixed charge, and the layer was put at the interface by hand. The potentials have no explicit long-range electrostatics. PET-MAD's energies favour large dipoles more than r²SCAN's do, so it probably exaggerates differences between layers. The slab's free faces can set its gap. The melt's height is fixed by an assumed volume for each oxide, which the added thickness mostly repeats.", "note": "This is one small glass. Its step scatters from glass to glass by 0.6 to 1.2 V, depending on the layer, so only the mean of many is a prediction. A state's shares are of its weight inside VASP's PAW spheres, and another division would give other shares.", "zero_of_the_shifts": "The blank only adds HfO₂ to HfO₂, which should shift nothing, yet its vacuum step lies 0.26 ± 0.05 V from that of the stack with no layer, for an unknown cause. So the zero of these shifts is unsure by about that much, and those from the blank were mostly more negative than the measured ones.", "threshold_shift_of_all_cells_V": {"mean": -0.337, "standard_error": 0.071, "cells": 123, "mean_from_the_stack_with_no_layer": -0.099}, "r2SCAN": {"vacuum_step_hafnia_less_silica_eV": -1.136, "slab_gap_eV": 1.72, "highest_filled_state_shares": {"O": 0.89, "Si": 0.0, "Hf": 0.0, "U": 0.01, "Eu": 0.09}, "lowest_empty_state_shares": {"O": 0.03, "Si": 0.0, "Hf": 0.0, "U": 0.96, "Eu": 0.0}, "threshold_shift_V": -0.365, "largest_force_left_eV_per_angstrom": 0.143, "dopants": {"Eu": {"effective_coordination_number": 5.5, "oxygen_bond_angstrom": 2.306, "share_of_its_oxygens_on_Si": 0.52, "share_of_its_oxygens_on_Hf": 0.41}, "U": {"effective_coordination_number": 3.63, "oxygen_bond_angstrom": 1.962, "share_of_its_oxygens_on_Si": 0.14, "share_of_its_oxygens_on_Hf": 0.43}}, "Si_O_Si_bridges": 41, "oxygens_on_one_Si": 14, "O_O_bonds": 0}, "structure_from_the_learned_potentials": {"cell_angstrom": [10.5, 10.5, 30.0], "elements": "O Si O O O O Si O O O Si O O O Si O O Si O Si O Si O O O Si O Si Si O Si Si O O O O Si O O O O O Si O O O O O Si Si Si Si O O O O O O O O Si O O Si Si Si O O Si O Si O O Hf O Hf Hf Hf Hf O Hf O Hf Hf O O Hf O Hf O Hf O Hf O O Hf O O O Hf O Hf O O O O O O O O O O Hf O O O O O O O O O O O Hf Hf Hf O Hf O O Hf O O O O Hf O Hf O Hf O O O O O O U O O O Eu U O O Eu O O Eu O O Eu O O Eu O Eu", "tags": "01010000100110100100010101110100001000111101111011010101101111101001001111221122122112121211222211111221222112212122211112221221111212111222212111111111111111111111111", "positions_angstrom": [[2.121, 7.28, 5.476], [8.039, 8.781, 12.136], [10.264, 1.556, 8.211], [3.017, 7.994, 18.422], [2.691, 8.242, 7.965], [8.355, 8.876, 7.03], [4.831, 10.38, 6.359], [0.05, 10.174, 6.25], [6.86, 0.806, 12.638], [6.27, 8.581, 8.598], [0.687, 0.964, 6.987], [4.249, 8.783, 10.279], [1.347, 2.316, 10.123], [10.127, 7.461, 5.847], [3.144, 7.75, 10.952], [0.096, 8.623, 8.263], [5.405, 4.219, 6.626], [5.091, 5.419, 10.442], [1.073, 3.748, 7.816], [0.381, 2.865, 8.97], [3.674, 9.359, 5.781], [9.18, 3.274, 11.281], [3.021, 3.514, 5.952], [6.558, 8.668, 11.431], [0.8, 4.905, 5.492], [4.184, 3.591, 12.522], [7.229, 5.937, 13.699], [5.809, 1.187, 13.817], [0.868, 6.426, 6.059], [4.85, 3.942, 11.06], [1.425, 3.586, 6.24], [3.498, 0.993, 8.582], [4.831, 1.484, 5.885], [4.603, 10.494, 7.952], [6.291, 0.257, 10.07], [6.742, 6.724, 6.868], [9.913, 8.779, 6.8], [4.023, 2.496, 8.184], [3.351, 0.882, 10.196], [1.571, 0.508, 12.247], [7.095, 4.876, 16.025], [8.526, 4.625, 11.845], [6.857, 8.356, 7.112], [3.796, 6.279, 10.815], [10.09, 2.643, 12.477], [9.822, 3.716, 9.841], [6.417, 6.002, 11.157], [1.055, 6.288, 7.678], [2.252, 1.574, 11.223], [7.702, 5.961, 12.102], [1.317, 7.613, 8.568], [8.159, 5.661, 15.061], [0.813, 2.128, 5.837], [2.866, 8.164, 12.461], [2.126, 0.716, 7.73], [4.745, 10.493, 14.141], [3.852, 5.743, 16.968], [6.137, 9.443, 6.116], [9.338, 4.614, 14.581], [1.696, 7.593, 10.14], [5.801, 9.17, 10.049], [8.051, 2.188, 10.795], [2.828, 2.747, 12.197], [5.452, 5.758, 7.239], [7.408, 0.762, 11.123], [3.242, 7.932, 6.448], [4.287, 6.706, 6.632], [8.418, 9.22, 13.623], [4.372, 2.923, 6.641], [5.309, 5.519, 8.846], [2.149, 8.558, 17.13], [8.627, 7.276, 11.855], [4.368, 2.184, 20.66], [6.035, 8.481, 20.387], [2.567, 3.472, 22.503], [4.318, 4.886, 22.989], [4.345, 6.063, 18.981], [9.638, 3.329, 20.32], [4.317, 10.133, 23.002], [6.072, 5.998, 22.709], [4.399, 0.813, 19.227], [9.566, 3.468, 22.507], [0.817, 4.884, 22.989], [2.604, 8.681, 20.372], [4.384, 9.904, 20.878], [2.567, 0.746, 22.706], [9.554, 8.369, 20.324], [4.316, 8.76, 24.474], [0.598, 0.491, 19.08], [7.813, 3.511, 24.462], [0.592, 6.063, 18.415], [8.649, 10.13, 11.276], [9.568, 2.218, 24.091], [2.567, 8.72, 22.519], [4.314, 3.514, 24.46], [0.818, 10.132, 23.002], [3.106, 2.528, 18.456], [4.581, 3.551, 15.971], [0.963, 2.138, 20.261], [2.893, 3.881, 16.99], [3.225, 8.951, 15.973], [7.819, 4.884, 22.992], [0.817, 6.318, 24.52], [5.751, 7.853, 15.452], [4.318, 1.075, 24.519], [6.064, 3.474, 22.505], [6.065, 8.721, 22.519], [2.597, 10.454, 19.263], [7.804, 4.621, 20.763], [0.818, 1.074, 24.521], [0.82, 3.512, 24.46], [2.111, 2.664, 15.278], [2.568, 7.465, 24.098], [5.877, 4.591, 18.733], [7.823, 6.318, 24.523], [9.567, 0.741, 22.711], [6.07, 0.746, 22.709], [0.797, 4.557, 20.906], [4.746, 0.6, 17.076], [7.85, 2.12, 20.736], [7.52, 9.688, 16.648], [9.569, 5.996, 22.705], [9.566, 8.718, 22.518], [4.317, 6.319, 24.518], [6.102, 3.366, 20.396], [7.816, 10.132, 23.004], [6.068, 2.222, 24.09], [9.463, 1.823, 18.768], [2.555, 3.469, 20.356], [7.798, 9.865, 20.913], [1.078, 7.347, 16.828], [2.568, 2.222, 24.088], [9.385, 9.829, 18.917], [2.566, 5.998, 22.704], [4.316, 4.72, 20.769], [0.94, 7.36, 20.061], [7.818, 0.667, 19.372], [7.818, 1.073, 24.524], [9.569, 7.464, 24.098], [0.818, 8.759, 24.474], [6.069, 7.467, 24.1], [0.693, 9.834, 20.806], [7.813, 8.758, 24.476], [4.22, 7.39, 20.577], [8.802, 6.904, 15.761], [5.933, 7.281, 18.649], [6.637, 1.369, 15.187], [5.584, 9.555, 16.262], [3.951, 4.872, 13.454], [6.273, 1.994, 18.766], [0.528, 9.609, 14.59], [7.738, 5.941, 18.868], [0.432, 3.42, 14.78], [6.056, 9.972, 18.987], [9.94, 1.8, 15.068], [6.349, 2.847, 16.719], [0.974, 4.548, 16.562], [9.45, 7.289, 18.496], [9.676, 8.782, 16.224], [7.789, 7.378, 20.542], [2.408, 4.989, 18.88], [5.052, 5.632, 15.126], [1.057, 9.783, 17.406], [5.17, 2.569, 13.3], [9.935, 0.377, 13.26], [9.65, 4.665, 18.762], [2.608, 9.675, 13.87]]}, "structure_after_r2SCAN": {"cell_angstrom": [10.5, 10.5, 30.0], "elements": "O Si O O O O Si O O O Si O O O Si O O Si O Si O Si O O O Si O Si Si O Si Si O O O O Si O O O O O Si O O O O O Si Si Si Si O O O O O O O O Si O O Si Si Si O O Si O Si O O Hf O Hf Hf Hf Hf O Hf O Hf Hf O O Hf O Hf O Hf O Hf O O Hf O O O Hf O Hf O O O O O O O O O O Hf O O O O O O O O O O O Hf Hf Hf O Hf O O Hf O O O O Hf O Hf O Hf O O O O O O U O O O Eu U O O Eu O O Eu O O Eu O O Eu O Eu", "tags": "01010000100110100100010101110100001000111101111011010101101111101001001111221122122112121211222211111221222112212122211112221221111212111222212111111111111111111111111", "positions_angstrom": [[2.121, 7.28, 5.476], [8.034, 8.547, 11.852], [10.264, 1.556, 8.211], [3.11, 7.953, 18.196], [2.691, 8.242, 7.965], [8.355, 8.876, 7.03], [4.831, 10.38, 6.359], [0.05, 10.174, 6.25], [7.137, 0.741, 12.515], [6.27, 8.581, 8.598], [0.687, 0.964, 6.987], [4.164, 8.664, 10.245], [1.386, 2.367, 10.105], [10.127, 7.461, 5.847], [3.067, 7.636, 10.933], [0.096, 8.623, 8.263], [5.405, 4.219, 6.626], [4.916, 5.291, 10.382], [1.073, 3.748, 7.816], [0.381, 2.865, 8.97], [3.674, 9.359, 5.781], [9.089, 3.16, 11.13], [3.021, 3.514, 5.952], [6.477, 8.529, 11.358], [0.8, 4.905, 5.492], [4.151, 3.396, 12.373], [7.333, 5.978, 13.557], [5.935, 1.08, 13.574], [0.868, 6.426, 6.059], [4.642, 3.765, 10.851], [1.425, 3.586, 6.24], [3.498, 0.993, 8.582], [4.831, 1.484, 5.885], [4.603, 10.494, 7.952], [6.15, 0.186, 10.092], [6.742, 6.724, 6.868], [9.913, 8.779, 6.8], [4.023, 2.496, 8.184], [3.316, 0.797, 10.176], [1.388, 0.357, 12.041], [7.092, 4.841, 15.787], [8.212, 4.366, 11.698], [6.857, 8.356, 7.112], [3.596, 6.135, 10.677], [10.038, 2.581, 12.315], [9.808, 3.74, 9.793], [6.135, 5.85, 11.281], [1.055, 6.288, 7.678], [2.173, 1.452, 11.154], [7.586, 5.807, 11.934], [1.317, 7.613, 8.568], [8.234, 5.593, 14.901], [0.813, 2.128, 5.837], [2.892, 7.983, 12.476], [2.126, 0.716, 7.73], [4.856, 10.402, 13.863], [3.929, 5.756, 16.634], [6.137, 9.443, 6.116], [9.396, 4.573, 14.377], [1.613, 7.599, 10.152], [5.697, 9.09, 10.024], [8.147, 1.976, 10.506], [2.817, 2.459, 12.264], [5.452, 5.758, 7.239], [7.459, 0.6, 10.927], [3.242, 7.932, 6.448], [4.287, 6.706, 6.632], [8.466, 8.904, 13.336], [4.372, 2.923, 6.641], [5.309, 5.519, 8.846], [2.235, 8.431, 16.888], [8.529, 7.033, 11.444], [4.42, 2.294, 20.302], [6.089, 8.542, 20.006], [2.635, 3.604, 22.098], [4.385, 5.018, 22.584], [4.413, 6.124, 18.638], [9.683, 3.399, 19.924], [4.384, 10.266, 22.598], [6.139, 6.13, 22.304], [4.464, 0.897, 18.892], [9.634, 3.6, 22.102], [0.884, 5.016, 22.584], [2.708, 8.782, 20.049], [4.473, 10.009, 20.502], [2.634, 0.878, 22.302], [9.574, 8.513, 20.007], [4.384, 8.892, 24.069], [0.698, 0.567, 18.717], [7.881, 3.643, 24.057], [0.717, 6.093, 18.506], [8.607, 9.886, 10.973], [9.636, 2.35, 23.686], [2.634, 8.852, 22.114], [4.381, 3.646, 24.055], [0.886, 10.264, 22.598], [3.192, 2.553, 18.096], [4.579, 3.547, 15.583], [1.039, 2.264, 19.863], [2.96, 3.886, 16.623], [3.323, 8.831, 15.746], [7.887, 5.016, 22.588], [0.884, 6.45, 24.115], [5.915, 7.91, 15.204], [4.385, 1.207, 24.114], [6.132, 3.606, 22.1], [6.132, 8.854, 22.114], [2.679, 10.531, 18.934], [7.882, 4.715, 20.332], [0.885, 1.206, 24.116], [0.888, 3.645, 24.055], [2.089, 2.408, 15.108], [2.635, 7.597, 23.693], [5.907, 4.644, 18.372], [7.89, 6.45, 24.118], [9.634, 0.873, 22.306], [6.137, 0.878, 22.304], [0.859, 4.755, 20.431], [4.778, 0.647, 16.748], [7.935, 2.212, 20.34], [7.606, 9.7, 16.429], [9.636, 6.128, 22.3], [9.633, 8.85, 22.113], [4.385, 6.451, 24.113], [6.192, 3.471, 20.029], [7.883, 10.264, 22.6], [6.135, 2.354, 23.685], [9.536, 1.89, 18.41], [2.665, 3.514, 19.979], [7.898, 9.974, 20.517], [1.198, 7.186, 16.713], [2.636, 2.355, 23.684], [9.463, 9.908, 18.504], [2.634, 6.13, 22.299], [4.367, 4.824, 20.396], [1.02, 7.507, 19.949], [7.896, 0.742, 18.986], [7.885, 1.205, 24.119], [9.636, 7.596, 23.693], [0.885, 8.892, 24.069], [6.137, 7.599, 23.695], [0.735, 9.992, 20.429], [7.88, 8.89, 24.071], [4.328, 7.478, 20.259], [8.761, 6.752, 15.838], [5.936, 7.379, 18.227], [6.731, 1.228, 14.965], [5.665, 9.56, 16.054], [3.871, 4.708, 13.232], [6.31, 2.035, 18.482], [0.494, 9.535, 14.462], [7.813, 6.041, 18.28], [0.533, 3.34, 14.425], [6.113, 10.029, 18.596], [9.973, 1.804, 14.888], [6.364, 2.824, 16.406], [1.131, 4.53, 15.929], [9.633, 7.366, 18.306], [9.739, 8.7, 16.207], [7.819, 7.492, 20.103], [2.51, 4.982, 18.481], [5.064, 5.72, 14.763], [1.188, 9.681, 17.182], [5.312, 2.462, 13.021], [9.783, 0.241, 13.137], [9.769, 4.699, 18.368], [2.594, 9.69, 13.719]]}, "run_times": ["melt and quench of 2 cells with the learned potential PET-MAD, 64 runs (167 atoms): 3,577 to 6,317 s each on 4 vCPUs (AMD EPYC, Intel Xeon).", "r²SCAN relaxation in VASP, 128 runs (167 atoms): 1,064 to 16,756 s each on 16 vCPUs (AMD EPYC, Intel Xeon).", "HSE06 single point in VASP, 4 runs (167 atoms): 1,799 to 2,546 s each on 16 vCPUs (AMD EPYC)."]}